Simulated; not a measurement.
{"formula": "Co2IrO6", "space_group": "P4_2/mnm", "property": "band gap and magnetic moments under pressure", "method": {"name": "r²SCAN+U (U = 2.3 eV on Co), from cells of slightly less and more volume with the shape and atoms relaxed, at 0 K", "program": "dft", "known_error": "In our tests of r²SCAN on nine mostly stiff crystals without moments, the gap's dE/d ln V was on average 1.0 eV from the measured one and its dE/dP 7 meV per GPa, though a soft crystal's error per GPa can be many times that, and those tests say nothing of a magnet's slopes."}, "notes": ["The remaining notes are on the crystal's structure and ground state.", "With spin–orbit coupling a gap in r²SCAN+U is usually too narrow, so it needn't be nearer the real one than the gap without.", "r²SCAN+U can choose the wrong magnetic order, or give one to a crystal that really has none."], "caution": "Some of these results are doubtful; see the notes after them.", "structure": {"cell": {"a": 4.359, "c": 8.816}, "sites": [["Co", "4e", 0, 0, 0.3341], ["Ir", "2a", 0, 0, 0], ["O", "4f", 0.3063, 0.3063, 0], ["O", "8j", 0.3038, 0.3038, 0.3296]], "relaxed_in": "r²SCAN+U (U = 2.3 eV on Co)", "starting_structure": "a calculated one from the Alexandria database"}, "values": {"gap_slope_with_pressure_meV_per_GPa": -3.1, "gap_slope_with_log_volume_eV": 0.81, "least_direct_gap_slope_with_log_volume_eV": 0.7, "log_moment_slope_with_log_volume": 1.91, "hydrostatic_bulk_modulus_GPa": 264}, "ground_state": {"method": "r²SCAN+U", "program": "dft", "energy_above_hull_meV_per_atom": 7, "band_gap_eV": 0.12, "band_gap_with_spin_orbit_eV": 0.0, "magnetic_order": "antiferromagnetic"}, "notes_on_the_results": {"notes": ["With 1% less and more volume (steps of 0.01 in ln V), and the shape and atoms relaxed, in the same magnetic order, the pressure changes by +2.71 and −2.58 GPa, which is a bulk modulus of 264 GPa. Each 1% of volume changes a by 0.38% and c by 0.23%.", "The r²SCAN+U gap changes by −8 meV when squeezed and by +8 meV when stretched, so dE/d ln V is 0.81 eV and dE/dP is −3.1 meV per GPa.", "The least direct gap changes by −7 meV when squeezed and by +7 meV when stretched, so its dE/d ln V is 0.70 eV and its dE/dP is −2.7 meV per GPa.", "The integral of the spin density's size, which is 0.13 μB per atom, changes by −1.87% when squeezed and by +1.94% when stretched, so d ln m/d ln V is 1.91.", "A slope of under 1 eV in the volume is within the method's error, so even its sign is unsure.", "Spin–orbit coupling closes the gap in r²SCAN+U, so these values, which leave it out, may be far off.", "The remaining notes are on the crystal's structure and ground state.", "Where a spin is spread over several atoms, as here, the gap in r²SCAN+U was mostly from a tenth to nearly all of HSE06's in our tests."]}, "run_times": {"this_property": ["r²SCAN+U relaxation in a fixed cell, 5 runs (36 atoms, 147 k-points, spin-polarised): from 27 s (1 step) to 66 s (2 steps) on 16 vCPUs, summing to 4.0 min.", "r²SCAN+U single point with band energies, 3 runs (36 atoms, 147 k-points, bands at 61 k-points, spin-polarised): 42 s to 2.1 min each on 16 vCPUs, summing to 3.8 min.", "Together these used 2.1 vCPU-hours."]}}